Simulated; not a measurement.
{"formula": "CsK2NpO4", "space_group": "C2/m", "property": "electric field gradients and quadrupole couplings", "method": {"name": "r²SCAN+U (U = 1 eV on Np)", "program": "dft", "known_error": "In our tests on 74 crystals, none a known magnet or with a U, 83 quadrupole couplings lay typically 10% from the measured ones, but small ones can be far off, and in four salts with nearly degenerate d orbitals Fe's Mössbauer splittings were mostly 1.6 to 3 times too large."}, "notes": ["The gradients are for atoms at rest. Vzz is the tensor's principal value of largest size. A coupling is the size of eQVzz/h, for the isotope's tabulated quadrupole moment Q (Stone, IAEA, INDC(NDS)-0833, 2021). A site's number counts its element's sites in the structure's order.", "Spin–orbit coupling is left out, which can move the gradients at and beside Np. In our tests it moved some heavy elements' by next to nothing, and Bi's in Bi₂Se₃ by over half.", "The gradients are those of the magnetic state, whose order, uneven filling of the orbitals or slight distortion can give a site a gradient or an asymmetry that the structure's symmetry forbids. Where it makes a site's atoms differ, the largest is given. An NQR line leaves out the hyperfine field of that order, which would split it.", "The remaining notes are on the crystal's structure and ground state.", "The ground state's moments on neptunium are the spins alone, without the orbital moments that spin–orbit coupling brings. The real moments on neptunium, and their order, may be quite different, or they may vanish.", "With spin–orbit coupling a gap in r²SCAN+U is usually too narrow, so it needn't be nearer the real one than the gap without.", "r²SCAN+U can choose the wrong magnetic order, or give one to a crystal that really has none."], "caution": "The crystal's structure or ground state is in some doubt; see the notes after the results.", "structure": {"cell": {"a": 12.423, "b": 3.603, "c": 7.301, "beta": 98.89}, "sites": [["Cs", "2a", 0, 0, 0], ["K", "4i", 0.2497, 0, 0.7055], ["Np", "2d", 0, 0.5, 0.5], ["O", "4i", 0.0961, 0, 0.4076], ["O", "4i", 0.4007, 0, 0.2604]], "relaxed_in": "r²SCAN+U (U = 1 eV on Np)", "starting_structure": "a calculated one from the Alexandria database"}, "values": {"sites": {"Cs": {"Vzz_1e21_V_per_m2": -28.4, "asymmetry": 0.3, "isotope": "133Cs", "quadrupole_coupling_size_MHz": 2.36, "highest_NQR_line_MHz": 0.5}, "K": {"Vzz_1e21_V_per_m2": 3.86, "asymmetry": 0.73, "Vzz_axis": "at 88° to its shortest bond (to O)", "isotope": "39K", "quadrupole_coupling_size_MHz": 5.63, "highest_NQR_line_MHz": 3.05}, "Np": {"Vzz_1e21_V_per_m2": null}, "O1": {"Vzz_1e21_V_per_m2": -3.08, "asymmetry": 0.13, "isotope": "17O", "quadrupole_coupling_size_MHz": 1.9, "highest_NQR_line_MHz": 0.569}, "O2": {"Vzz_1e21_V_per_m2": 2.82, "asymmetry": 0.68, "isotope": "17O", "quadrupole_coupling_size_MHz": 1.74, "highest_NQR_line_MHz": 0.487}}}, "ground_state": {"method": "r²SCAN+U", "program": "dft", "energy_above_hull_meV_per_atom": 31, "magnetic_order": "ferromagnetic", "kind_of_order_is_decided_in_this_method": false}, "notes_on_the_results": {"notes": ["In 10²¹ V/m², Vzz comes out as −42.4 (asymmetry 0.68) at Np. That isn't given as a value, since the f shell may be partly filled, and this calculation can't be relied on for which of its orbitals are filled.", "The remaining notes are on the crystal's structure and ground state.", "The magnetic order is undecided, since the lowest states are too close to rank with confidence.", "The gap depends on the order: in r²SCAN+U and on the same k-points, another state, with opposed spins and no net moment, has a gap that is 0.13 eV wider.", "The electrons with a U may settle in several states, and this is the lowest that a search found in this cell."]}, "run_times": {"this_property": ["r²SCAN+U single point with electric field gradients (8 atoms, 240 k-points, spin-polarised): 16 s on 16 vCPUs (Intel Xeon)."]}}